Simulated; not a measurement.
{"formula": "BaCa2As2", "space_group": "P-3m1", "property": "dielectric response", "method": {"name": "r²SCAN perturbation theory for the field, and r²SCAN+rVV10 finite displacements for the vibrations, at 0 K", "program": "dft", "known_error": "In our tests against measurements, in r²SCAN, electronic permittivities of main-group and closed-shell compounds were typically 4% too high (65 crystals), and static ones under 20 were 4% off (85, mostly measured at room temperature)."}, "notes": ["The indices and the reflectance, at normal incidence, hold well below the gap and above the vibrations, and the polarisability is by Clausius and Mossotti's relation. A single permittivity is a mean over directions, and the single index and the reflectance follow from the mean electronic permittivity. The principal indices are listed lowest first, and the birefringence is their spread.", "Tensors have x along a and y in the plane of a and b, and a Born tensor is that of the atom at its site's listed position, with a row for each direction of the field.", "The listed frequencies are harmonic, at Γ and transverse, with each degenerate set given once. Stability away from Γ wasn't calculated.", "The remaining notes are on the crystal's structure and ground state.", "The gap in r²SCAN+rVV10 is typically 20 to 30% too narrow, by our tests."], "structure": {"cell": {"a": 4.859, "c": 7.948}, "sites": [["Ba", "1a", 0, 0, 0], ["Ca", "2d", "1/3", "2/3", 0.3622], ["As", "2d", "1/3", "2/3", 0.7442]], "relaxed_in": "r²SCAN+rVV10", "starting_structure": "a calculated one, made by putting other elements into a structure from the Materials Project or the Crystallography Open Database and relaxing it with the learned potential PET-OMat"}, "values": {"static_permittivity": 13.5, "electronic_permittivity": 6.46, "ionic_permittivity": 6.99, "refractive_index": 2.54, "principal_refractive_indices": [2.524, 2.524, 2.577], "birefringence": 0.053, "reflectance_below_the_gap": 0.19, "electronic_polarisability_Å3_per_formula_unit": 25.0, "static_permittivity_tensor": [[13.0, 0, 0], [0, 13.0, 0], [0, 0, 14.3]], "electronic_permittivity_tensor": [[6.37, 0, 0], [0, 6.37, 0], [0, 0, 6.64]], "born_charges_e": [{"site": "Ba", "mean": 2.49, "tensor": [[2.52, 0, 0], [0, 2.52, 0], [0, 0, 2.42]]}, {"site": "Ca", "mean": 1.81, "tensor": [[1.79, 0, 0], [0, 1.79, 0], [0, 0, 1.87]]}, {"site": "As", "mean": -3.06, "tensor": [[-3.05, 0, 0], [0, -3.05, 0], [0, 0, -3.08]]}], "infrared_active_frequencies_cm-1": [79, 110, 184, 199], "permittivity_that_each_adds": [2.51, 1.81, 0.75, 1.91], "other_optical_frequencies_cm-1": [96, 143, 188, 211], "highest_polar_longitudinal_frequency_cm-1": 242}, "ground_state": {"method": "r²SCAN+rVV10", "program": "dft", "energy_above_hull_meV_per_atom": 0, "magnetic_order": "none"}, "notes_on_the_results": {"notes": ["Of the 6.99 that the ions add to the mean permittivity, 2.51 comes from the vibration at 79 cm⁻¹ (kinetic energy 63% Ba, 25% As and 12% Ca), 1.91 from that at 199 cm⁻¹ (66% Ca and 34% As) and 1.81 from that at 110 cm⁻¹ (55% Ba and 45% As). The polar vibrations' mean frequency, weighted by what each adds and taken over inverse squares, is 106 cm⁻¹.", "The lowest optical vibration's kinetic energy is 63% Ba, 25% As and 12% Ca, and the highest one's 79% Ca and 21% As.", "The structure's symmetry forbids piezoelectricity."]}, "run_times": {"this_property": ["r²SCAN+rVV10 finite-difference Γ-point phonons with their ground state (5 atoms, 144 k-points): 19 s on 16 vCPUs (AMD EPYC).", "r²SCAN DFPT permittivity and Born charges with their ground state (5 atoms, 144 k-points, further k-points of its own for the field's response): 33 s on 4 vCPUs (AMD EPYC).", "Together these used 7.3 vCPU-minutes."]}}